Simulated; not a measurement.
{"formula": "LaPO", "space_group": "Cmcm", "property": "orbital make-up of the electronic states", "method": {"name": "r²SCAN, with Löwdin's projections of the states", "program": "our DFT code", "known_error": "In our tests on 61 crystals, our DFT code and VASP agreed within 0.05 eV on a centre and 1 point on a share nine times in ten, but another choice of orbitals often changes a share by 10 to 60% of itself, and typically moves a centre by 0.1 eV, or by 0.3 for an early metal's d and 0.7 for a metal's p."}, "notes": ["Our DFT code projects the states on free atoms' orbitals, made orthogonal by Löwdin's method, and our own script averages over energy, so counts and shares are approximate.", "A shell's centre is the mean energy of the middle 80% of its filled states, over all its element's atoms, and its marks are the means around their 10% and 90% points. Its count includes its share of the bonds, so a formally empty shell has one too.", "What a shell has below the lowest energy that is counted, as in the 2s bands of N, O and F, is left out, so its count can be short.", "Energies are from the Fermi level, and states are counted down to −12 eV. A shell may have gaps between its marks, so its centre is a mean and needn't be a level. Weight in a distant band can pull a mark far out, and the centre too.", "Densities of states are of both spins, and are converged to about 5%, except beside narrow peaks and in dips. Those at the Fermi level are averaged over about 0.1 eV, so beside a steep edge they take in its tail.", "The rest of the states lies in shells that aren't named, such as most elements' outer s, or in no orbital, as between the atoms. Most metals' empty p shells aren't projected on, so their neighbours' counts and shares take in part of that weight.", "The d shell of La is wide enough to take in part of the neighbours' states, so its weight in the filled states and at the Fermi level can be too high.", "The f shell of La is empty in the free atom, so its count is mixed in from other states, and its weight in the filled states and at the Fermi level depends much on the projection."], "values": {"filled_shells": {"La 5d": {"electrons_per_atom": 1.3, "centre_eV": -3.72, "lower_mark_eV": -5.4, "upper_mark_eV": -1.7}, "La 4f": {"electrons_per_atom": 0.2, "centre_eV": -2.78, "lower_mark_eV": -4.1, "upper_mark_eV": -0.8}, "P 3p": {"electrons_per_atom": 3.4, "centre_eV": -3.11, "lower_mark_eV": -6.8, "upper_mark_eV": -0.8}, "O 2p": {"electrons_per_atom": 4.7, "centre_eV": -3.47, "lower_mark_eV": -4.3, "upper_mark_eV": -2.5}}, "states_at_the_fermi_level_per_eV_per_atom": 0.17, "mean_states_per_eV_per_atom_in_ranges_from_the_fermi_level": {"−1.5 to 0 eV": 0.28, "−0.3 to 0 eV": 0.16, "0 to 0.3 eV": 0.15, "0 to 1.5 eV": 0.11}, "shares_at_the_fermi_level_percent": {"P 3p": 65, "La 5d": 12, "La 4f": 6, "O 2p": 4, "the rest": 13}, "states_at_the_fermi_level_per_eV_per_atom_of_its_element": {"La 5d": 0.058, "La 4f": 0.031, "P 3p": 0.33, "O 2p": 0.022}}, "structure": {"cell": {"a": 4.144, "b": 13.804, "c": 3.988}, "sites": [["La", "4c", 0, 0.1609, 0.25], ["P", "4c", 0, 0.4612, 0.25], ["O", "4c", 0, 0.7452, 0.25]], "relaxed_in": "r²SCAN", "starting_structure": "a calculated one from the Alexandria database"}, "ground_state": {"method": "r²SCAN", "program": "our DFT code", "energy_above_hull_meV_per_atom": 17, "magnetic_order": "none"}, "notes_on_the_results": {"notes": ["Within 1.5 eV of the Fermi level the density of states, per eV and atom and averaged over about 0.1 eV, is highest (0.43) at −0.70 eV. Within 1.5 eV of the Fermi level it is lowest (0.081) at the upper end of that range."]}, "run_times": {"this_property": ["Our DFT code, r²SCAN single point with density of states (6 atoms, 9×9×9 k-mesh, 17×17×17 k-mesh for the density of states): 22 s on 16 vCPUs (AMD EPYC)."]}}